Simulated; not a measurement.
{"formula": "AgInGa", "space_group": "F-43m", "property": "relaxed structure and formation energy", "method": {"name": "r²SCAN", "program": "dft", "known_error": "On alloys and other crystals with few anions or none in our tests, it missed measured formation enthalpies by 0.05 eV per atom and volumes by 1.5% on average. Its competing phases and elements may have used any of our builds. Put on one zero, their energies agreed within 0.13 meV per atom in nine of ten, but about one magnetic run in fifty ended in another state."}, "notes": ["A learned potential took the relaxation's first steps, and DFT finished it. No distortion of lower symmetry was looked for, except any that an order of spins or orbitals brings, so the crystal may be unstable against one.", "The hull is built from a list of measured and predicted phases of these elements, in the same method. Most of those were relaxed by a learned potential and then loosely by DFT, which in a few left the potential's cell as it was.", "In our tests the cohesive energies of 22 transition metals missed by 0.4 eV per atom on average, and a compound carries its elements' errors in proportion.", "The states at the Fermi level are averaged over about 0.1 eV.", "The formation energy is relative to fcc Ag, tetragonal In and α-Ga.", "Our list of phases has no other structure of this formula, so none was compared."], "structure": {"cell": {"a": 6.402}, "sites": [["Ag", "4a", 0, 0, 0], ["In", "4c", 0.25, 0.25, 0.25], ["Ga", "4d", 0.75, 0.75, 0.75]], "relaxed_in": "r²SCAN", "before_relaxation": {"source": "a calculated one from the Open Quantum Materials Database", "space_group": "F-43m", "cell": {"a": 6.504}, "sites": [["Ag", "4a", 0, 0, 0], ["In", "4c", 0.25, 0.25, 0.25], ["Ga", "4d", 0.75, 0.75, 0.75]]}}, "values": {"formation_energy_eV_per_atom": 0.028, "energy_above_hull_meV_per_atom": 68, "cohesive_energy_eV_per_atom": 2.67, "band_gap_eV": 0.0, "states_at_fermi_level_per_eV_per_atom": 0.33, "unenhanced_sommerfeld_coefficient_mJ_per_K2_per_mol_of_atoms": 0.78, "density_g_per_cm3": 7.4, "volume_Å3_per_atom": 21.87, "magnetic_order": "none", "dimensions_of_bonding": 3, "is_polar": false, "nearest_neighbours_Å": {"Ag–Ga": 2.77, "Ag–In": 2.77}, "neighbours": {"Ag": "4 In at 2.77 Å and 4 Ga at 2.77 Å", "In": "4 Ag at 2.77 Å and 6 Ga at 3.20 Å", "Ga": "4 Ag at 2.77 Å and 6 In at 3.20 Å"}, "lowest_mixture_of_other_formulas": [{"formula": "AgIn2", "space_group": "Fm-3m", "share_of_atoms": 0.4, "formation_energy_eV_per_atom": -0.066, "structure_is_by_analogy": true}, {"formula": "Ga", "share_of_atoms": 0.333}, {"formula": "Ag3In", "space_group": "Pmmn", "share_of_atoms": 0.267, "formation_energy_eV_per_atom": -0.054, "structure_is_by_analogy": true}], "energy_above_that_mixture_meV_per_atom": 68}, "notes_on_the_results": {"notes": ["The AgIn₂ in the mixture lies 19 meV per atom below a measured form, which is in space group I4/mcm (COD 1509415).", "No lower state came from starting with parallel spins."]}, "run_times": {"relaxation_and_ground_state": ["The learned potential PET-MAD, first guess at the structure, which DFT may not use (3 atoms): 24 s on 4 vCPUs (Intel Xeon).", "r²SCAN single point, 4 runs (3 atoms): from 4 s (8×8×8 k-mesh, light settings) to 6 s (5×5×5 k-mesh, spin-polarised) on 4 vCPUs (AMD EPYC), summing to 20 s.", "r²SCAN relaxation, 2 runs (3 atoms, 4 steps): 7 s (8×8×8 k-mesh) and 12 s (15×15×15 k-mesh) on 4 vCPUs (AMD EPYC).", "r²SCAN single point with band energies (3 atoms, 9×9×9 k-mesh, bands at 132 k-points): 7 s on 4 vCPUs (AMD EPYC).", "Together these used 4.7 vCPU-minutes."]}}